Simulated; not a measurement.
{"material": "amorphous SiO₂/largely crystalline HfO₂ with an oxide layer of 75% Ti and 25% Yb", "family": "dipole layers between amorphous silica and largely crystalline hafnia", "design": {"dopant": "Ti", "codopant": "Yb", "share": 25}, "added_cations_1e14_per_cm2": {"Ti": 5.44, "Yb": 1.81}, "method": "Learned potentials made this structure. NEP89 quenched the two films, and PET-MAD relaxed them, and then, with every mass set to 25 u, melted the middle of the stack at 5000 K, held it at 3200 K for 4.5 ps, cooled it to 1400 K in 9 ps and then to 100 K, and relaxed it. r²SCAN in VASP at 420 eV (PAW, Γ point, dipole correction) then relaxed it for up to 12 steps, towards 0.12 eV/Å. Atoms tagged 0 stayed where the potentials put them, and those tagged 2 moved as one body. A threshold shift is the vacuum step of a blank, which is the same stack with a layer of HfO₂, less this stack's. The learned potential is poor for open 4f shells, so it melted Lu in place of Yb, and only the DFT relaxation tells the two apart. There Yb is trivalent, with its 4f electrons held in the core, so their levels are left out of the gap. Our DFT code has no PAW file of Eu, Gd or Yb with 4f in the core, so VASP calculated these cells. The undoped ones are our DFT code's.", "check_against_measurements": "This method missed its check: for six elements, differences between mean shifts were 0.32 V off, where 0.25 was allowed and predicting no change gives 0.44. That supports a large change's direction, and not its size. The other quantities are unchecked. Measured with Ti alone, in other stacks: about +0.25 V for 1 nm of its oxide (Maeng et al., Applied Physics Letters 96, 082905, 2010). No measured shift was compared for Yb.", "limits": "There is no silicon channel, gate metal or fixed charge, and the layer was put at the interface by hand. The potentials have no explicit long-range electrostatics. PET-MAD's energies favour large dipoles more than r²SCAN's do, so it probably exaggerates differences between layers. The slab's free faces can set its gap. The melt's height is fixed by an assumed volume for each oxide, which the added thickness mostly repeats.", "note": "This is one small glass. Its step scatters from glass to glass by 0.6 to 1.2 V, depending on the layer, so only the mean of many is a prediction. A state's shares are of its weight inside VASP's PAW spheres, and another division would give other shares.", "zero_of_the_shifts": "The blank only adds HfO₂ to HfO₂, which should shift nothing, yet its vacuum step lies 0.26 ± 0.05 V from that of the stack with no layer, for an unknown cause. So the zero of these shifts is unsure by about that much, and those from the blank were mostly more negative than the measured ones. This layer's mean shift is negative from the blank and positive from the stack with no layer, so the calculation doesn't show which way it moves a threshold.", "threshold_shift_of_all_cells_V": {"mean": -0.087, "standard_error": 0.07, "cells": 126, "mean_from_the_stack_with_no_layer": 0.182}, "r2SCAN": {"vacuum_step_hafnia_less_silica_eV": -1.676, "slab_gap_eV": 2.991, "highest_filled_state_shares": {"O": 0.94, "Si": 0.01, "Hf": 0.0, "Ti": 0.03, "Yb": 0.03}, "lowest_empty_state_shares": {"O": 0.11, "Si": 0.0, "Hf": 0.07, "Ti": 0.82, "Yb": 0.0}, "threshold_shift_V": 0.248, "largest_force_left_eV_per_angstrom": 1.233, "dopants": {"Ti": {"effective_coordination_number": 4.22, "oxygen_bond_angstrom": 1.871, "share_of_its_oxygens_on_Si": 0.23, "share_of_its_oxygens_on_Hf": 0.69}, "Yb": {"effective_coordination_number": 4.64, "oxygen_bond_angstrom": 2.156, "share_of_its_oxygens_on_Si": 0.38, "share_of_its_oxygens_on_Hf": 0.12}}, "Si_O_Si_bridges": 42, "oxygens_on_one_Si": 12, "O_O_bonds": 0}, "structure_from_the_learned_potentials": {"cell_angstrom": [10.5, 10.5, 29.0], "elements": "O Si Si Si O O O Si O O O Si Si O Si O Si Si Si O Si O O Si O O O Si Si O O O O O Si O O Si O O Si O O O O Si O O Si O O O O Si O Si O O O Si Si O O Si O O O O O O O O O O O O O O O Hf O O O Hf O O O Hf O O Hf O Hf O O O O Hf O O O Hf O O Hf O O Hf Hf Hf O O O Hf O Hf O O O O O Hf Hf Hf Hf O O O Hf Hf O O Hf O O O Hf Hf Hf O Hf O O O Ti O O O O O O Ti O Ti Yb Ti Ti O O O O Ti O O Yb O O", "tags": "00111100000110111001000110100110001110100111110011010100111110001101111012212111111212121221211121122221122121122121221212122111122212221121222111111111111111111111111", "positions_angstrom": [[3.377, 3.662, 5.895], [4.443, 4.417, 6.878], [7.207, 6.654, 9.038], [0.238, 2.186, 13.208], [7.341, 7.082, 12.694], [1.352, 6.63, 11.82], [4.053, 10.207, 8.343], [3.452, 9.07, 7.34], [10.32, 10.194, 5.708], [0.429, 7.787, 6.991], [9.6, 4.135, 7.206], [3.498, 9.075, 12.128], [4.418, 0.115, 9.859], [0.727, 4.237, 5.251], [6.654, 3.279, 16.254], [3.24, 0.98, 10.55], [0.822, 8.063, 11.26], [1.226, 7.245, 8.34], [0.24, 4.218, 8.325], [1.401, 5.483, 16.157], [5.361, 7.169, 6.823], [0.87, 9.965, 8.163], [9.397, 2.346, 5.217], [8.707, 9.04, 10.412], [0.713, 1.368, 9.972], [4.699, 8.564, 6.436], [7.645, 2.762, 10.367], [9.644, 3.925, 5.619], [10.428, 0.563, 8.838], [1.901, 9.18, 11.721], [9.193, 10.275, 9.504], [4.219, 6.012, 6.756], [7.773, 5.666, 7.85], [6.551, 6.678, 5.831], [1.976, 1.919, 10.817], [5.079, 3.347, 10.705], [9.996, 3.894, 9.751], [0.819, 9.331, 6.663], [8.393, 8.29, 18.064], [2.749, 7.837, 8.178], [1.814, 3.294, 6.097], [8.297, 7.778, 9.475], [6.142, 1.867, 15.78], [1.645, 2.012, 12.389], [5.879, 5.014, 12.838], [2.918, 6.163, 11.988], [6.019, 4.172, 6.486], [0.948, 5.666, 8.436], [6.207, 2.168, 10.891], [5.772, 0.978, 9.84], [9.992, 1.498, 7.585], [6.508, 9.608, 13.918], [1.41, 1.772, 5.687], [3.842, 4.062, 9.996], [2.364, 9.515, 6.212], [7.235, 5.285, 6.341], [3.865, 9.877, 13.461], [2.4, 3.384, 10.298], [0.664, 7.894, 9.682], [8.949, 3.508, 10.973], [7.064, 5.677, 11.942], [4.112, 3.984, 8.403], [5.928, 7.349, 8.351], [10.37, 1.303, 6.003], [6.672, 5.907, 10.369], [3.598, 5.544, 10.669], [1.483, 3.366, 7.695], [1.566, 10.499, 16.442], [4.452, 9.321, 10.837], [8.448, 4.81, 11.833], [3.756, 7.484, 12.479], [8.346, 4.826, 5.224], [10.45, 0.741, 13.888], [3.435, 5.307, 21.965], [10.434, 0.056, 21.962], [8.591, 9.245, 20.169], [6.934, 7.834, 21.775], [3.402, 4.147, 18.048], [5.739, 4.586, 15.817], [3.621, 7.945, 19.636], [5.234, 6.64, 20.106], [1.658, 1.493, 20.062], [9.33, 9.822, 16.487], [10.435, 3.833, 23.351], [9.806, 8.551, 11.605], [8.683, 2.539, 23.722], [6.995, 0.77, 18.32], [1.684, 1.17, 22.245], [4.732, 10.031, 16.261], [5.184, 7.792, 23.73], [3.435, 3.831, 23.348], [3.073, 9.633, 18.758], [5.186, 1.168, 22.245], [8.7, 6.548, 20.157], [1.753, 6.975, 20.042], [9.016, 6.068, 16.342], [3.433, 2.58, 21.761], [9.993, 4.349, 15.874], [10.449, 6.478, 18.408], [1.688, 4.979, 23.782], [3.434, 0.053, 21.959], [8.685, 6.425, 22.262], [1.684, 2.539, 23.716], [3.96, 6.542, 15.256], [1.765, 5.441, 18.315], [8.685, 10.236, 23.779], [10.435, 5.309, 21.969], [7.061, 7.858, 19.621], [10.434, 9.088, 23.357], [0.274, 9.741, 15.1], [7.031, 6.1, 18.332], [5.185, 2.538, 23.717], [10.427, 2.584, 21.764], [6.875, 2.461, 19.611], [5.185, 4.978, 23.78], [10.266, 7.964, 19.737], [10.426, 7.836, 21.776], [8.682, 7.793, 23.737], [8.573, 3.946, 19.477], [6.933, 2.582, 21.762], [5.167, 3.933, 19.943], [8.684, 1.172, 22.247], [5.155, 5.172, 18.406], [5.187, 6.42, 22.258], [6.936, 3.831, 23.35], [5.103, 1.388, 20.042], [5.475, 8.992, 19.121], [10.45, 4.079, 17.805], [4.927, 0.176, 18.06], [3.435, 9.087, 23.354], [6.937, 5.307, 21.967], [1.686, 10.234, 23.776], [10.413, 2.777, 19.571], [5.184, 10.234, 23.777], [1.682, 7.792, 23.729], [8.686, 4.98, 23.783], [8.916, 10.434, 18.448], [3.366, 2.795, 19.626], [6.935, 9.086, 23.356], [3.529, 6.623, 18.145], [1.685, 6.422, 22.259], [6.936, 0.054, 21.962], [3.432, 7.832, 21.774], [6.762, 7.766, 15.869], [8.429, 7.892, 16.167], [9.65, 2.545, 12.058], [7.581, 9.549, 11.422], [8.729, 1.479, 20.094], [2.851, 5.273, 13.355], [0.256, 3.361, 14.328], [3.324, 1.506, 18.04], [2.24, 6.452, 14.853], [6.399, 3.455, 17.882], [4.7, 4.668, 14.216], [5.22, 1.078, 14.082], [1.692, 0.377, 18.164], [8.797, 5.486, 18.476], [1.592, 4.059, 19.805], [9.167, 8.466, 14.426], [8.24, 3.482, 15.987], [10.416, 1.4, 18.113], [7.813, 8.775, 13.089], [6.21, 1.674, 12.39], [0.418, 9.563, 18.853], [4.97, 8.481, 14.962], [1.493, 8.072, 14.759], [4.248, 3.045, 14.108]]}, "structure_after_r2SCAN": {"cell_angstrom": [10.5, 10.5, 29.0], "elements": "O Si Si Si O O O Si O O O Si Si O Si O Si Si Si O Si O O Si O O O Si Si O O O O O Si O O Si O O Si O O O O Si O O Si O O O O Si O Si O O O Si Si O O Si O O O O O O O O O O O O O O O Hf O O O Hf O O O Hf O O Hf O Hf O O O O Hf O O O Hf O O Hf O O Hf Hf Hf O O O Hf O Hf O O O O O Hf Hf Hf Hf O O O Hf Hf O O Hf O O O Hf Hf Hf O Hf O O O Ti O O O O O O Ti O Ti Yb Ti Ti O O O O Ti O O Yb O O", "tags": "00111100000110111001000110100110001110100111110011010100111110001101111012212111111212121221211121122221122121122121221212122111122212221121222111111111111111111111111", "positions_angstrom": [[3.377, 3.662, 5.895], [4.443, 4.417, 6.878], [7.212, 6.644, 9.032], [0.21, 2.004, 13.153], [7.38, 7.015, 12.667], [1.434, 6.596, 11.81], [4.053, 10.207, 8.343], [3.452, 9.07, 7.34], [10.32, 10.194, 5.708], [0.429, 7.787, 6.991], [9.6, 4.135, 7.206], [3.596, 9.016, 12.134], [4.453, 0.06, 9.856], [0.727, 4.237, 5.251], [6.977, 3.158, 16.328], [3.298, 0.919, 10.597], [0.889, 8.033, 11.278], [1.226, 7.245, 8.34], [0.24, 4.218, 8.325], [1.719, 5.13, 16.186], [5.361, 7.169, 6.823], [0.87, 9.965, 8.163], [9.397, 2.346, 5.217], [8.741, 9.0, 10.367], [0.766, 1.332, 9.959], [4.699, 8.564, 6.436], [7.696, 2.71, 10.253], [9.644, 3.925, 5.619], [10.428, 0.563, 8.838], [1.975, 9.125, 11.806], [9.198, 10.269, 9.5], [4.219, 6.012, 6.756], [7.773, 5.666, 7.85], [6.551, 6.678, 5.831], [2.026, 1.863, 10.817], [5.15, 3.294, 10.651], [10.046, 3.849, 9.758], [0.819, 9.331, 6.663], [8.454, 7.834, 17.936], [2.749, 7.837, 8.178], [1.814, 3.294, 6.097], [8.352, 7.734, 9.434], [6.936, 1.915, 15.34], [1.64, 1.931, 12.38], [6.001, 4.894, 12.867], [2.985, 6.104, 12.012], [6.019, 4.172, 6.486], [0.948, 5.666, 8.436], [6.272, 2.11, 10.79], [5.816, 0.906, 9.778], [9.992, 1.498, 7.585], [6.747, 9.55, 13.922], [1.41, 1.772, 5.687], [3.888, 4.021, 9.997], [2.364, 9.515, 6.212], [7.235, 5.285, 6.341], [4.085, 9.816, 13.428], [2.459, 3.332, 10.326], [0.716, 7.9, 9.701], [8.982, 3.418, 10.936], [7.131, 5.602, 11.926], [4.112, 3.984, 8.403], [5.928, 7.349, 8.351], [10.37, 1.303, 6.003], [6.711, 5.871, 10.367], [3.674, 5.492, 10.696], [1.483, 3.366, 7.695], [1.731, 10.163, 16.392], [4.48, 9.233, 10.792], [8.496, 4.717, 11.808], [3.846, 7.419, 12.51], [8.346, 4.826, 5.224], [10.507, 0.555, 13.847], [3.577, 4.746, 21.905], [10.576, -0.505, 21.902], [8.751, 8.65, 20.096], [7.076, 7.273, 21.715], [3.534, 3.619, 18.052], [5.934, 4.402, 15.998], [3.78, 7.385, 19.588], [5.389, 6.077, 20.054], [1.801, 0.927, 20.023], [9.532, 9.436, 16.443], [10.577, 3.272, 23.291], [9.854, 8.534, 11.577], [8.825, 1.978, 23.662], [7.126, 0.237, 18.294], [1.826, 0.608, 22.185], [5.084, 9.797, 16.233], [5.326, 7.23, 23.671], [3.577, 3.27, 23.288], [3.216, 9.044, 18.667], [5.328, 0.607, 22.185], [8.808, 5.985, 20.103], [1.875, 6.398, 19.975], [9.518, 5.982, 15.872], [3.575, 2.019, 21.702], [10.38, 4.207, 15.887], [10.509, 5.857, 18.332], [1.83, 4.418, 23.722], [3.576, -0.508, 21.899], [8.826, 5.864, 22.202], [1.826, 1.978, 23.656], [4.216, 6.356, 15.224], [1.914, 4.88, 18.362], [8.827, 9.674, 23.719], [10.577, 4.748, 21.91], [7.228, 7.286, 19.544], [10.575, 8.527, 23.298], [0.415, 9.514, 15.011], [7.175, 5.564, 18.235], [5.326, 1.976, 23.657], [10.569, 2.023, 21.704], [7.009, 1.894, 19.57], [5.327, 4.417, 23.721], [10.389, 7.372, 19.661], [10.567, 7.274, 21.716], [8.824, 7.231, 23.677], [8.736, 3.34, 19.43], [7.075, 2.021, 21.702], [5.308, 3.378, 19.928], [8.826, 0.611, 22.188], [5.273, 4.639, 18.377], [5.329, 5.859, 22.199], [7.078, 3.27, 23.29], [5.255, 0.823, 20.016], [5.6, 8.411, 19.115], [10.829, 3.517, 17.752], [5.059, -0.384, 18.136], [3.576, 8.526, 23.294], [7.078, 4.746, 21.907], [1.828, 9.673, 23.716], [10.593, 2.229, 19.533], [5.325, 9.673, 23.717], [1.824, 7.231, 23.669], [8.828, 4.419, 23.723], [9.05, 9.895, 18.419], [3.527, 2.266, 19.607], [7.077, 8.525, 23.297], [3.681, 6.078, 18.116], [1.827, 5.86, 22.199], [7.077, -0.507, 21.902], [3.574, 7.271, 21.714], [6.985, 7.4, 15.567], [8.65, 7.612, 15.988], [9.63, 2.39, 12.005], [7.595, 9.451, 11.378], [8.871, 0.911, 20.055], [2.94, 5.169, 13.352], [0.165, 3.164, 14.295], [3.487, 0.962, 18.068], [2.455, 6.257, 14.908], [6.392, 2.836, 17.856], [4.939, 4.551, 14.333], [5.564, 0.994, 14.054], [1.824, -0.149, 18.156], [8.872, 4.817, 18.377], [1.768, 3.5, 19.853], [9.398, 8.308, 14.258], [8.5, 3.743, 16.712], [10.555, 0.85, 18.122], [7.996, 8.681, 13.026], [6.311, 1.611, 12.287], [0.554, 8.962, 18.759], [5.216, 8.314, 14.823], [1.687, 7.852, 14.766], [4.433, 2.924, 14.263]]}, "run_times": ["melt and quench of 2 cells with the learned potential PET-MAD, 64 runs (167 atoms): 2,597 to 5,814 s each on 4 vCPUs (AMD EPYC, Intel Xeon).", "r²SCAN relaxation in VASP, 128 runs (167 atoms): 1,083 to 16,173 s each on 16 vCPUs (AMD EPYC, Intel Xeon).", "HSE06 single point in VASP, 4 runs (167 atoms): 1,856 to 2,210 s each on 16 vCPUs (AMD EPYC, Intel Xeon)."]}